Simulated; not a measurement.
{"formula": "SrYCuS3", "space_group": "P2_1/m", "property": "orbital make-up of the electronic states", "method": {"name": "r²SCAN, with Löwdin's projections of the states", "program": "our DFT code", "known_error": "In our tests on 61 crystals, our DFT code and VASP agreed within 0.05 eV on a centre and 1 point on a share nine times in ten, but another choice of orbitals often changes a share by 10 to 60% of itself, and typically moves a centre by 0.1 eV, or by 0.3 for an early metal's d and 0.7 for a metal's p."}, "notes": ["Our DFT code projects the states on free atoms' orbitals, made orthogonal by Löwdin's method, and our own script averages over energy, so counts and shares are approximate.", "A shell's centre is the mean energy of the middle 80% of its filled states, over all its element's atoms, and its marks are the means around their 10% and 90% points. Its count includes its share of the bonds, so a formally empty shell has one too.", "Energies are from the valence-band top, and states are counted down to −12 eV, or −17 for Y 4d and S 3p. A shell may have gaps between its marks, so its centre is a mean and needn't be a level. Weight in a distant band can pull a mark far out, and the centre too.", "The shares of the highest filled and the lowest empty state are means over any states that are degenerate with them. Those within 0.3 eV can differ, since a flatter band nearby can outweigh that state.", "The rest of the states lies in shells that aren't named, such as most elements' outer s, or in no orbital, as between the atoms. Most metals' empty p shells aren't projected on, so their neighbours' counts and shares take in part of that weight.", "The empty d shell of Sr is projected on for the shares, and not for the counts.", "The d shells of Sr and Y are wide enough to take in part of the neighbours' states, so their weight in the filled states can be too high.", "The remaining notes are on the crystal's structure and ground state.", "r²SCAN puts Cu's and Ag's filled d levels too high, so such a compound's gap is typically 0.6 to 1.1 eV too narrow, and can close."], "caution": "The crystal's structure or ground state is in some doubt; see the notes after the results.", "structure": {"cell": {"a": 8.273, "b": 3.923, "c": 8.63, "beta": 103.63}, "sites": [["Sr", "2e", 0.187, 0.25, 0.2363], ["Y", "2e", 0.6718, 0.25, 0.1689], ["Cu", "2e", 0.0833, 0.25, 0.587], ["S", "2e", 0.1065, 0.25, 0.8618], ["S", "2e", 0.5624, 0.25, 0.8371], ["S", "2e", 0.7879, 0.25, 0.4881]], "relaxed_in": "r²SCAN", "starting_structure": "a calculated one from the Open Quantum Materials Database"}, "values": {"filled_shells": {"Y 4d": {"electrons_per_atom": 1.8, "centre_eV": null, "lower_mark_eV": null, "upper_mark_eV": -1.6}, "Cu 3d": {"electrons_per_atom": 9.7, "centre_eV": -2.05, "lower_mark_eV": -3.9, "upper_mark_eV": -0.8}, "S 3p": {"electrons_per_atom": 5.0, "centre_eV": -3.23, "lower_mark_eV": -4.7, "upper_mark_eV": -1.3}}, "shares_within_0.3_eV_of_the_valence_band_top_percent": {"Cu 3d": 48, "S 3p": 45, "Y 4d": 3, "Sr 4d": 3, "the rest": 2}, "shares_within_0.3_eV_of_the_conduction_band_bottom_percent": {"Y 4d": 58, "Sr 4d": 27, "S 3p": 7, "Cu 3d": 2, "the rest": 6}, "shares_of_the_highest_filled_state_percent": {"S 3p": 47, "Cu 3d": 47, "Sr 4d": 3, "Y 4d": 2, "the rest": 1}, "shares_of_the_lowest_empty_state_percent": {"Y 4d": 56, "Sr 4d": 28, "S 3p": 6, "Cu 3d": 4, "the rest": 6}}, "ground_state": {"method": "r²SCAN", "program": "our DFT code", "energy_above_hull_meV_per_atom": 22, "magnetic_order": "none"}, "notes_on_the_results": {"notes": ["Part of Y 4d lies far down, among the s bands, which pull its lower mark down to −12.5 eV, and can pull its centre too, which comes out at −4.29 eV, so neither is given as a value.", "The remaining notes are on the crystal's structure and ground state.", "The crystal lies 22 meV per atom above another structure of this formula, one built by analogy with a form of SrGdCuS₃, in space group Pnma."]}, "run_times": {"this_property": ["Our DFT code, r²SCAN single point with density of states, 2 runs (12 atoms, 128 k-points, 686-point k-mesh for the density of states): 29 to 33 s each on 16 vCPUs (AMD EPYC).", "Of these, the runs added for the analysis of the shells (methods run: r²SCAN) used 7.7 vCPU-minutes.", "Of these, the runs added for the analysis of the band edges (methods run: r²SCAN) used 8.8 vCPU-minutes.", "A calculation may also rest on runs that weren't added for it."]}}